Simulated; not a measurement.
{"material": "amorphous Ga₀.₆Ta₀.₄O₁.₆₃N₀.₁₈ on 4H-SiC", "family": "amorphous insulators on GaN and silicon carbide", "design": {"channel": "4H-SiC", "host": "Ga", "guest": "Ta", "share": 0.4, "nitrogen": 0.1}, "what": "one cell of amorphous Ga₀.₆Ta₀.₄O₁.₆₃N₀.₁₈", "formula": "Ga24Ta16N8O64", "method": "Quenched from the melt with the learned potential PET-MAD, which also gave the vibrations, and relaxed with its cell in r²SCAN (our DFT code). The gap with vibrations is from one snapshot, so its difference from the gap at rest is noisy. A gap is at Γ. It passes over one filled level for every 20 anions, and up to as many empty ones that are spread over fewer than ten atoms. The optical permittivity is from r²SCAN in VASP.", "check_against_measurements": {"summary": "Barriers for holes were compared with 18 photoemission values from three groups, mostly of simple oxides on GaN. A change of insulator within one group's values was 0.63 eV off, against 1.03 eV for predicting no change, but among the metal oxides alone it was hardly better than predicting no change. Barriers for electrons failed the same check (1.6 eV off, no better than no change), and oxynitrides, the interface's own dipole and the other properties are unchecked.", "properties": {"barrier for holes": {"bar": "missed, with an error in a change of 0.63 eV, where 0.5 was allowed and predicting no change gives 1.03", "least_change_taken_as_resolved": "0.65 eV"}}, "failed": {"barrier for electrons": "an error in a change of 1.63 eV, against a bar of 0.50 and 1.60 for predicting no change"}}, "known_limit": "Against 12 measured cases on GaN and SiC, ten of this method's conduction edges were within about 0.8 eV, as often high as low. MgO's was about 3 eV too low, and that of an oxide of Al and Ti 1.5 eV too high. So a change in the barrier for electrons between insulators was no better than predicting none.", "caveats": ["By our own rule, a cell is partly crystallised if its cations' strongest Bragg peak is over half a perfect crystal's. Glassy ones have 0.15 to 0.4 of it, and some lie between.", "The hybrid's gaps of these glasses can miss those of real films by about 2 eV either way. Silica's is 9.9 eV against a measured 8.9 (Afanas'ev and Stesmans, 2000), and MgO's barriers on GaN are 2.3 eV for holes and 0.1 for electrons, against a measured 1.2 and 2.8 (Supardan and colleagues, 2019)."], "quench_ps": 14.4, "partly_crystallised": false, "density_g_cm3": 5.902, "optical_permittivity_zz": 3.626, "gap_ev": {"r2scan": 3.381, "hse06": 4.361, "dielectric_dependent_pbe0": 5.34, "dielectric_dependent_pbe0_with_vibrations": 5.231}, "cations": {"Ga": {"anions_around": 4.208, "median_bond_angstrom": 1.878}, "Ta": {"anions_around": 5.5, "median_bond_angstrom": 1.975}}, "largest_force_left_ev_angstrom": 0.024, "structure_from_learned_potential": {"lattice_angstrom": [[11.718, 0.0, 0.0], [0.0, 11.718, 0.0], [0.0, 0.0, 11.718]], "sites_fractional": [["Ta", 0.0219, 0.0699, 0.6632], ["Ga", 0.1104, 0.9814, 0.89], ["O", 0.0041, 0.0882, 0.8459], ["Ta", 0.3062, 0.6278, 0.6144], ["N", 0.498, 0.4691, 0.9847], ["O", 0.2454, 0.6094, 0.2823], ["Ta", 0.4726, 0.294, 0.9631], ["Ta", 0.784, 0.3099, 0.2776], ["Ta", 0.4067, 0.0757, 0.5178], ["O", 0.446, 0.8019, 0.2385], ["Ga", 0.3629, 0.3972, 0.7602], ["O", 0.2545, 0.351, 0.3097], ["O", 0.7045, 0.3291, 0.6295], ["O", 0.1939, 0.715, 0.5327], ["O", 0.4689, 0.5354, 0.2388], ["O", 0.3791, 0.5565, 0.7577], ["O", 0.6634, 0.4293, 0.3918], ["O", 0.2214, 0.9843, 0.9954], ["O", 0.0709, 0.8999, 0.3033], ["Ta", 0.9114, 0.7862, 0.7778], ["O", 0.8478, 0.5393, 0.4939], ["O", 0.682, 0.1861, 0.3277], ["O", 0.0429, 0.9293, 0.5457], ["Ta", 0.0254, 0.0294, 0.3861], ["O", 0.4372, 0.9073, 0.8966], ["Ta", 0.2098, 0.4847, 0.3724], ["N", 0.8506, 0.2895, 0.8556], ["O", 0.5012, 0.0206, 0.3948], ["O", 0.0456, 0.5049, 0.3315], ["O", 0.6615, 0.3932, 0.1805], ["O", 0.0507, 0.6717, 0.1562], ["Ga", 0.9873, 0.5142, 0.1775], ["Ta", 0.3764, 0.0143, 0.9919], ["Ga", 0.7129, 0.4557, 0.5345], ["O", 0.8429, 0.7359, 0.642], ["O", 0.1549, 0.9816, 0.7323], ["Ga", 0.149, 0.3999, 0.9771], ["Ga", 0.508, 0.4114, 0.1594], ["O", 0.5056, 0.1954, 0.5595], ["Ga", 0.4389, 0.879, 0.7427], ["Ga", 0.7431, 0.1791, 0.905], ["Ta", 0.5907, 0.7024, 0.5907], ["O", 0.773, 0.0422, 0.974], ["O", 0.8786, 0.2394, 0.1741], ["O", 0.347, 0.6489, 0.0711], ["O", 0.6896, 0.9963, 0.5438], ["Ga", 0.1687, 0.2423, 0.4024], ["O", 0.0064, 0.8679, 0.9177], ["N", 0.6694, 0.9304, 0.2743], ["Ta", 0.8931, 0.4708, 0.8912], ["Ga", 0.3548, 0.5551, 0.9386], ["O", 0.2822, 0.9436, 0.5189], ["O", 0.2648, 0.3303, 0.6694], ["O", 0.8627, 0.8361, 0.145], ["Ga", 0.6992, 0.5285, 0.274], ["Ga", 0.2025, 0.6185, 0.1291], ["O", 0.431, 0.2847, 0.1176], ["Ga", 0.0093, 0.2444, 0.876], ["Ga", 0.1076, 0.6271, 0.8076], ["N", 0.0584, 0.4065, 0.8423], ["Ga", 0.7455, 0.7923, 0.2572], ["O", 0.3062, 0.3888, 0.917], ["O", 0.3121, 0.7864, 0.7035], ["O", 0.8648, 0.0333, 0.3788], ["N", 0.1118, 0.3768, 0.4937], ["O", 0.0742, 0.1273, 0.5155], ["O", 0.6855, 0.7428, 0.4713], ["O", 0.1631, 0.5457, 0.6816], ["O", 0.0736, 0.2216, 0.7071], ["O", 0.8723, 0.1448, 0.6351], ["Ga", 0.7628, 0.0327, 0.6732], ["Ga", 0.9597, 0.4286, 0.4524], ["N", 0.9179, 0.4793, 0.0391], ["O", 0.4428, 0.689, 0.5394], ["O", 0.0767, 0.769, 0.7312], ["O", 0.9836, 0.0309, 0.0789], ["O", 0.9396, 0.4003, 0.6374], ["Ga", 0.8376, 0.6952, 0.4912], ["O", 0.7384, 0.5281, 0.8676], ["Ga", 0.8441, 0.2912, 0.6911], ["Ga", 0.5844, 0.2374, 0.6824], ["O", 0.8477, 0.4713, 0.2601], ["Ga", 0.6198, 0.5646, 0.9492], ["N", 0.657, 0.6682, 0.2249], ["Ga", 0.5093, 0.9414, 0.2553], ["O", 0.5726, 0.8015, 0.7133], ["O", 0.4954, 0.3185, 0.7848], ["O", 0.1454, 0.4696, 0.1163], ["O", 0.8773, 0.7525, 0.3497], ["Ta", 0.1115, 0.3804, 0.6635], ["O", 0.9505, 0.6268, 0.8347], ["O", 0.8708, 0.3053, 0.4121], ["Ta", 0.1833, 0.8603, 0.6064], ["O", 0.6181, 0.2397, 0.9736], ["O", 0.3082, 0.5137, 0.5045], ["O", 0.4312, 0.0115, 0.666], ["N", 0.0823, 0.1507, 0.2935], ["Ta", 0.8792, 0.9304, 0.0111], ["O", 0.4449, 0.0147, 0.1335], ["O", 0.2934, 0.1666, 0.4608], ["Ga", 0.9909, 0.7852, 0.2408], ["O", 0.8067, 0.819, 0.8941], ["O", 0.3879, 0.1548, 0.9211], ["Ga", 0.0226, 0.1724, 0.1443], ["O", 0.1992, 0.6024, 0.9284], ["O", 0.672, 0.1266, 0.7632], ["O", 0.0875, 0.2481, 0.0184], ["Ta", 0.7006, 0.0396, 0.3885], ["O", 0.5637, 0.6949, 0.0106], ["O", 0.6349, 0.5571, 0.6276], ["Ta", 0.4984, 0.6752, 0.1612], ["O", 0.893, 0.9487, 0.7135]]}, "structure_after_r2scan": {"lattice_angstrom": [[11.91, 0.1, 0.181], [0.1, 11.838, 0.1], [0.181, 0.1, 11.389]], "sites_fractional": [["Ta", 0.0244, 0.0704, 0.665], ["Ga", 0.1092, 0.9803, 0.8968], ["O", 0.0012, 0.0853, 0.8521], ["Ta", 0.3031, 0.6244, 0.6047], ["N", 0.4989, 0.4646, 0.9795], ["O", 0.2382, 0.6051, 0.2728], ["Ta", 0.4696, 0.2898, 0.9664], ["Ta", 0.7853, 0.3169, 0.2799], ["Ta", 0.4092, 0.0786, 0.5202], ["O", 0.4512, 0.8078, 0.2284], ["Ga", 0.3655, 0.3955, 0.7572], ["O", 0.2497, 0.347, 0.3007], ["O", 0.7069, 0.3287, 0.6317], ["O", 0.1983, 0.7199, 0.5264], ["O", 0.4733, 0.5392, 0.2385], ["O", 0.3777, 0.5535, 0.7523], ["O", 0.661, 0.4336, 0.3932], ["O", 0.2152, 0.9883, 0.0041], ["O", 0.0675, 0.8957, 0.2983], ["Ta", 0.9149, 0.787, 0.7788], ["O", 0.8424, 0.5387, 0.501], ["O", 0.6877, 0.1889, 0.3273], ["O", 0.0498, 0.9317, 0.5428], ["Ta", 0.0251, 0.023, 0.3852], ["O", 0.4292, 0.9073, 0.9039], ["Ta", 0.2033, 0.4793, 0.3634], ["N", 0.8522, 0.2891, 0.8601], ["O", 0.507, 0.0214, 0.3971], ["O", 0.0399, 0.5062, 0.3361], ["O", 0.6654, 0.3983, 0.1756], ["O", 0.0478, 0.6716, 0.1506], ["Ga", 0.9851, 0.5181, 0.1782], ["Ta", 0.3681, 0.0164, 0.9987], ["Ga", 0.7099, 0.4575, 0.5376], ["O", 0.8447, 0.7406, 0.6444], ["O", 0.1553, 0.9806, 0.7338], ["Ga", 0.15, 0.3922, 0.9791], ["Ga", 0.5137, 0.4164, 0.1563], ["O", 0.5087, 0.1933, 0.5604], ["Ga", 0.4307, 0.8747, 0.7474], ["Ga", 0.7434, 0.1823, 0.9096], ["Ta", 0.5816, 0.6973, 0.5898], ["O", 0.7726, 0.0456, 0.9787], ["O", 0.8837, 0.2461, 0.1761], ["O", 0.3505, 0.646, 0.0667], ["O", 0.6966, 0.9993, 0.5461], ["Ga", 0.1688, 0.2371, 0.4027], ["O", 0.0079, 0.8671, 0.9213], ["N", 0.672, 0.9338, 0.2698], ["Ta", 0.8951, 0.4711, 0.8885], ["Ga", 0.3581, 0.5524, 0.9348], ["O", 0.2885, 0.9453, 0.5169], ["O", 0.2677, 0.3283, 0.6707], ["O", 0.8624, 0.8366, 0.1453], ["Ga", 0.6963, 0.5323, 0.269], ["Ga", 0.1987, 0.6181, 0.1144], ["O", 0.4337, 0.2913, 0.127], ["Ga", 0.0076, 0.2423, 0.878], ["Ga", 0.1087, 0.6294, 0.8094], ["N", 0.0599, 0.4044, 0.8442], ["Ga", 0.7422, 0.7921, 0.2582], ["O", 0.3068, 0.3901, 0.9192], ["O", 0.3092, 0.7839, 0.704], ["O", 0.8672, 0.0315, 0.3755], ["N", 0.1097, 0.3708, 0.4942], ["O", 0.0771, 0.1267, 0.5143], ["O", 0.6834, 0.7415, 0.473], ["O", 0.1638, 0.5448, 0.6818], ["O", 0.0762, 0.2201, 0.7111], ["O", 0.8775, 0.1477, 0.6373], ["Ga", 0.7703, 0.0358, 0.6748], ["Ga", 0.9581, 0.427, 0.4639], ["N", 0.9182, 0.4823, 0.0385], ["O", 0.4403, 0.6821, 0.5298], ["O", 0.0792, 0.7696, 0.7291], ["O", 0.9796, 0.0319, 0.0853], ["O", 0.943, 0.4021, 0.6435], ["Ga", 0.833, 0.6927, 0.4945], ["O", 0.7431, 0.5243, 0.8586], ["Ga", 0.8454, 0.2931, 0.6919], ["Ga", 0.5885, 0.2353, 0.6814], ["O", 0.8443, 0.4761, 0.2595], ["Ga", 0.6189, 0.5565, 0.937], ["N", 0.655, 0.6728, 0.2212], ["Ga", 0.5139, 0.9441, 0.2537], ["O", 0.56, 0.793, 0.7152], ["O", 0.4952, 0.3167, 0.7827], ["O", 0.1403, 0.469, 0.1161], ["O", 0.8737, 0.75, 0.3493], ["Ta", 0.1178, 0.3778, 0.6675], ["O", 0.9534, 0.6277, 0.8348], ["O", 0.867, 0.3114, 0.4182], ["Ta", 0.1892, 0.8617, 0.6054], ["O", 0.6132, 0.2364, 0.9759], ["O", 0.3018, 0.5117, 0.4949], ["O", 0.4274, 0.0092, 0.6712], ["N", 0.0869, 0.1462, 0.2939], ["Ta", 0.8801, 0.9355, 0.0125], ["O", 0.4383, 0.0221, 0.1397], ["O", 0.2967, 0.1685, 0.4621], ["Ga", 0.9877, 0.784, 0.2381], ["O", 0.8099, 0.8249, 0.8968], ["O", 0.3825, 0.1574, 0.9264], ["Ga", 0.0223, 0.1702, 0.1473], ["O", 0.2007, 0.6066, 0.9309], ["O", 0.6769, 0.1291, 0.7656], ["O", 0.0904, 0.2438, 0.0177], ["Ta", 0.7044, 0.0417, 0.3856], ["O", 0.5662, 0.6875, 0.9999], ["O", 0.6261, 0.5546, 0.6334], ["Ta", 0.4996, 0.6771, 0.1551], ["O", 0.8991, 0.9506, 0.7122]]}, "run_times": ["r²SCAN and HSE06 on the channel's crystal in our DFT code (8 atoms): 8 s on 16 vCPUs (Intel Xeon).", "melt, quench and vibrations of the glass with PET-MAD, 6 runs (112 atoms): 1,549 to 3,136 s each on 4 vCPUs (AMD EPYC).", "r²SCAN relaxation of the glass in our DFT code, 6 runs (112 atoms): 292 to 611 s each on 16 vCPUs (Intel Xeon).", "levels of the glass in our DFT code, once with HSE06 and twice with dielectric-dependent PBE0, 6 runs (112 atoms): 520 to 586 s each on 16 vCPUs (Intel Xeon).", "melt and quench of the insulator on the channel with PET-MAD, 10 runs (286 atoms): 770 to 1,953 s each on 16 vCPUs (AMD EPYC, Intel Xeon).", "r²SCAN relaxation of the stack in our DFT code, 10 runs (382 atoms): 213 to 625 s each on 16 vCPUs (Intel Xeon)."]}